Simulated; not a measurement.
{"formula": "MgTaRuRh", "space_group": "F-43m", "property": "optical response and colour of a metal", "method": {"name": "r²SCAN", "program": "dft", "known_error": "In our tests on 21 metals, its reflectance near 633 nm missed the measured one by 4 percentage points in the median, but by 19 to 28 in copper, TiN and AuAl₂, and in an earlier test by 38 in VN."}, "notes": ["The spectrum is that of independent particles, without local fields or spin–orbit coupling. The free electrons' damping isn't calculated, but taken as 0.1 eV. The transitions between bands are smeared by 0.1 eV, and their lifetimes, which would smooth peaks and dips, are left out.", "A reflectance is a flat surface's at normal incidence, and the colour is that of its mirror reflection in daylight. They and ε are means over polarisations. The film is free-standing and has that mean ε, and the sunlight is AM1.5G. The sphere is far smaller than the wavelength, and a value for a range is a mean over photon energy. The dip is the lowest clear local minimum from 390 to 750 nm, and its place is only rough.", "The lowest plasmon is taken as the first energy at which ε₁ rises through zero with an ε₂ under 2, or under 5 if that zero is sharp. The strongest peak of energy loss can lie far higher. Over 8 eV ε₁ often grazes zero, so the plasmon can be many eV wide, and another zero could have counted. Its energy hasn't been tested against measurement."], "values": {"unscreened_plasma_energy_of_free_electrons_eV": 1.73, "lowest_plasmon_eV": 16.95, "interband_onset_eV": null, "reflectance_percent": {"450 nm": 51, "550 nm": 46, "633 nm": 52, "650 nm": 53}, "permittivity_at_633_nm": {"ε1": 4.3, "ε2": 21}, "dip_in_reflectance": {"wavelength_nm": 550, "reflectance_percent": 46}, "interband_ε2": {"0.5 eV": 56, "0.75 eV": 47, "1 eV": 39, "1.25 eV": 34, "1.5 eV": 31, "2 eV": 20, "3 eV": 23, "5 eV": 12}, "colour_CIELAB": {"L*": 74, "a*": 5, "b*": -3, "C*": 6}, "sunlight_absorbed_by_an_opaque_piece_percent": 45, "daylight_through_a_10_nm_film_percent": 24, "absorption_of_a_small_sphere_in_water_um2_per_um3": {"400 to 700 nm": 9.6, "700 to 1350 nm": 3.9}, "mean_interband_ε2_from_800_to_2500_nm": 40}, "structure": {"cell": {"a": 6.222}, "sites": [["Mg", "4a", 0, 0, 0], ["Ta", "4b", 0.5, 0.5, 0.5], ["Ru", "4c", 0.25, 0.25, 0.25], ["Rh", "4d", 0.75, 0.75, 0.75]], "relaxed_in": "r²SCAN", "starting_structure": "a calculated one from the Alexandria database"}, "ground_state": {"method": "r²SCAN", "program": "dft", "energy_above_hull_meV_per_atom": 0, "magnetic_order": "none"}, "notes_on_the_results": {"notes": ["The mean ε₁ first rises through zero at 0.14 eV, but with an ε₂ of 116 that is too damped to count as a plasmon. The lowest zero that is sharp, or has little loss, is the plasmon at 16.95 eV.", "Up to 8 eV, the mean ε₂ of the transitions between bands has a local peak of 24 at 3.1 eV. It is already over 1 at 0.3 eV, the lowest energy that is looked at, so no onset is given. A clear window, in which it stays under 1 just above the plasmon, is looked for only where the plasmon lies under 5 eV.", "Between 0.5 and 5 eV, a small sphere of it in water absorbs with its most prominent peak at 2.14 eV, where its cross-section for each volume is 10 μm² per μm³ and ε is 6.0 + 17i. By 5 eV that cross-section has risen further, to 45. The sphere's plasmon needs ε₁ near −3.5 and a small ε₂."]}, "run_times": {"this_property": ["r²SCAN single point with independent-particle optics (4 atoms, 1,024 k-points, 64 bands, k·p interpolation between the k-points): 19 s on 4 vCPUs (AMD EPYC)."]}}